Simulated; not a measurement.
{"fragment": "ScCl", "formula": "ScCl", "face": "Al₃Sc(111)", "about": "Part of a network of reactions for the thermal atomic layer deposition of Al3Sc on itself. The slab was cut from the crystal at rev-vdW-DF2's lattice (a = 4.094 Å), and is 7.3 Å thick, with its lowest 50% of atoms held and Al and Sc outermost. In rev-vdW-DF2 it had the lowest surface energy of 9 endings of 5 low-index faces that aren't polar, each in its smallest cell, at chemical potentials midway between those of the film's equilibria with its two neighbouring solids. In rev-vdW-DF2's tests of this slab with Cl, CO and an adatom, a finer k-mesh than the energies' moved an energy of adsorption by up to 0.03 eV (2.3%), a wider cell (where the site was the same) by 0.04 eV (2.8%), and more held layers by 0.11 eV (7.6%), where the percentages are of those energies' mean size.", "method": "Plane-wave PAW DFT. rev-vdW-DF2 made the structures and vibrations, from starts that learned potentials proposed, and r²SCAN+rVV10, optB88-vdW and RPBE are single points on those structures. optB88-vdW is close kin to rev-vdW-DF2, so their agreement shows little, and RPBE has no dispersion, so it binds large fragments too weakly. A star marks what is adsorbed. Each fragment is alone in its cell on a clean face, where a film that grows is crowded and rough. Energies are electronic, with no zero-point energy unless they say so. The slab is Al48Sc16, with its lowest 32 atoms held, in a cell of 1.16 nm² by 25 Å, with a dipole correction. Its k-mesh is 2×2 shifted for structures and 3×3 shifted for energies, which are extrapolated from a Gaussian smearing of 0.2 eV. Each energy had a search for lower electronic states. rev-vdW-DF2's also tested for a magnet, and the other methods have spin only where it found one. Free molecules and solids were relaxed in rev-vdW-DF2 too, in cells and meshes of their own, and each method has one cutoff for them and the slab. Atoms count as bonded within 1.22 times the sum of their covalent radii plus 0.1 Å, and hollows of different stacking aren't told apart. Wavenumbers are with the slab held still, so by the reduced mass the stretch of a bond to one of its atoms is too low, by up to about half where that atom is much the lighter.", "search": "The learned potential PET-MAD relaxed 40 starts, which were made by docking it at random sites. It then tried 16 changes to the lowest. Another learned potential relaxed 48 more starts. DFT relaxed 4 of the proposed structures.", "known_errors": ["Against 9 binding energies of H, O and small molecules on Ru, Rh and Ir, derived from measurements, the mean absolute error was 0.33 eV (29% of the mean size) in rev-vdW-DF2, 0.49 (43%) in r²SCAN+rVV10, 0.33 (29%) in optB88-vdW and 0.29 (25%) in RPBE. In rev-vdW-DF2, all of them were too strong. RPBE's error is mostly that of NH₃ and two alkanes, which it binds too weakly or not at all. In rev-vdW-DF2, 7 differences between them of over 0.2 eV (0.61 on average) were 25% off, and 100% had the right sign. So rev-vdW-DF2 missed our pass mark (0.2 eV and 25%, with differences under 50% off and 85% right in sign). Trends between faces are barely tested. No measured case had a halogen, a precursor or a large ligand, or was on Mo or a compound.", "In all 26 whole reactions that were checked against tabulated enthalpies (of metal halides, carbonyls and RuO₄), all four methods put the way from the gaseous precursor to the film too far uphill, by a mean 1.6 to 1.9 eV a molecule (47% to 57% of the mean size). Their spread doesn't show this error, and how it's shared among the steps is unknown.", "A random 75 early fragments were searched again, about three times as hard and from another seed. In rev-vdW-DF2 that found a state over 0.1 eV lower (3% of a mean formation energy) in 6 of them, by at most 0.8 eV. The larger ones among them had had about 50 to 65 starts on PET-MAD, where later ones have 112."], "formation_energy_eV": {"reaction": "Sc(solid) + HCl(g) → ScCl* + 0.5 H2(g)", "rev-vdW-DF2": -2.3, "r²SCAN+rVV10": -2.48, "optB88-vdW": -2.38, "RPBE": -1.98, "range": "0.50 eV, 22% of their mean size (0.18 eV without RPBE)", "signs": "agree"}, "in_rev-vdW-DF2": {"bonded": "Sc to 3 Al and 1 Sc; Cl to 1 Sc", "bonds_to_the_slab_Å": {"Sc1–Al(s)": [2.72, 2.73, 2.91], "Sc1–Sc(s)": [3.43], "Cl2–Sc(s)": [2.67]}, "own_bonds_Å": {"Sc1–Cl2": 2.4}, "bader_charge_e": 0.45, "bader_charges_e": {"Sc1": 1.19, "Cl2": -0.74}, "work_function_eV": {"clean": 4.43, "with_it": 3.99}, "d_band_centre_of_the_bonded_atoms_when_clean_eV": 1.95, "largest_move_of_a_slab_atom_Å": 0.27, "wavenumbers_cm-1": "64 88 129 132 212 312", "poses_and_their_eV_above_it_on_the_structures_mesh": [["Sc to 3 Al and 1 Sc; Cl to 1 Sc", 0.0], ["Sc to 3 Al and 1 Sc; Cl to 1 Sc", 0.04], ["Sc to 3 Al", 0.14]], "structure_Å": "Sc1 0.00 0.00 1.91; Cl2 -1.98 -1.15 2.65; Sc(s) -2.49 -1.43 0.04; Al(s) 0.38 -1.65 -0.22; Al(s) -1.25 1.18 -0.21; Al(s) 1.85 1.09 -0.04"}, "run_times": ["a search for a fragment's poses with the learned potential PET-MAD (66 atoms): 117 s on 16 vCPUs (AMD EPYC).", "relaxations with a learned potential, and not DFT (66 atoms): 5 s on one shared H100.", "rev-vdW-DF2 relaxation of a slab, 5 runs (64 to 66 atoms): 17 to 83 s each on 16 vCPUs (AMD EPYC).", "rev-vdW-DF2 single point on a slab, with a search for lower electronic states, 3 runs (64 to 66 atoms): 14 to 251 s each on 16 vCPUs (AMD EPYC).", "r²SCAN+rVV10 single point on a slab, with a search for lower electronic states, 2 runs (64 to 66 atoms): 59 to 95 s each on 16 vCPUs (AMD EPYC).", "optB88-vdW single point on a slab, with a search for lower electronic states, 2 runs (64 to 66 atoms): 23 to 48 s each on 16 vCPUs (AMD EPYC).", "RPBE single point on a slab, with a search for lower electronic states, 2 runs (64 to 66 atoms): 12 to 29 s each on 16 vCPUs (AMD EPYC).", "rev-vdW-DF2 force constants of an adsorbate by finite differences in the DFT code (66 atoms): 157 s on 16 vCPUs (AMD EPYC)."]}